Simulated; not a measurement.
{"formula": "NaTcH2Cl8", "space_group": "C2/m", "property": "electric field gradients and quadrupole couplings", "method": {"name": "r²SCAN+rVV10", "program": "dft", "known_error": "In our tests on 74 crystals, none a known magnet or with a U, 83 quadrupole couplings lay typically 10% from the measured ones, but small ones can be far off, and in four salts with nearly degenerate d orbitals Fe's Mössbauer splittings were mostly 1.6 to 3 times too large."}, "notes": ["The gradients are for atoms at rest. Vzz is the tensor's principal value of largest size. A coupling is the size of eQVzz/h, for the isotope's tabulated quadrupole moment Q (Stone, IAEA, INDC(NDS)-0833, 2021). A site's number counts its element's sites in the structure's order.", "The gradients are those of the magnetic state, whose order, uneven filling of the orbitals or slight distortion can give a site a gradient or an asymmetry that the structure's symmetry forbids. Where it makes a site's atoms differ, the largest is given. An NQR line leaves out the hyperfine field of that order, which would split it.", "Our tests had no ²H.", "The remaining notes are on the crystal's structure and ground state.", "Without a U, r²SCAN+rVV10 can turn an insulating oxide or halide with moments into a metal.", "r²SCAN+rVV10 can give a metal moments that are too large, or that the real one lacks, and can choose the wrong order."], "caution": "Some of these results are doubtful; see the notes after them.", "values": {"sites": {"Na": {"Vzz_1e21_V_per_m2": -0.39, "asymmetry": 0.41, "isotope": "23Na", "quadrupole_coupling_size_MHz": 0.979, "highest_NQR_line_MHz": 0.503}, "Tc": {"Vzz_1e21_V_per_m2": -5.83, "asymmetry": 0.27, "isotope": "99Tc", "quadrupole_coupling_size_MHz": 18.2, "highest_NQR_line_MHz": 3.01}, "H": {"Vzz_1e21_V_per_m2": 2.28, "asymmetry": 0.02, "isotope": "2H", "quadrupole_coupling_size_MHz": 0.158, "highest_NQR_line_MHz": 0.119}, "Cl1": {"Vzz_1e21_V_per_m2": 11.2, "asymmetry": 0.49, "Vzz_axis": "along a (towards a neighbouring Tc)", "isotope": "35Cl", "quadrupole_coupling_size_MHz": 22.2, "highest_NQR_line_MHz": 11.5}, "Cl2": {"Vzz_1e21_V_per_m2": 29.6, "asymmetry": 0.14, "Vzz_axis": "along c (towards a neighbouring H)", "isotope": "35Cl", "quadrupole_coupling_size_MHz": 58.6, "highest_NQR_line_MHz": 29.4}, "Cl3": {"Vzz_1e21_V_per_m2": 14.3, "asymmetry": 0.13, "Vzz_axis": "towards a neighbouring Tc", "isotope": "35Cl", "quadrupole_coupling_size_MHz": 28.2, "highest_NQR_line_MHz": 14.1}}}, "structure": {"cell": {"a": 9.655, "b": 7.179, "c": 7.694, "beta": 92.55}, "sites": [["Na", "2a", 0, 0, 0], ["Tc", "2c", 0, 0, 0.5], ["H", "4i", 0.2837, 0, 0.8122], ["Cl", "4i", 0.2388, 0, 0.5071], ["Cl", "4i", 0.2904, 0, 0.9812], ["Cl", "8j", 0.0038, 0.2315, 0.7124]], "relaxed_in": "r²SCAN+rVV10", "starting_structure": "a calculated one from the Alexandria database"}, "ground_state": {"method": "r²SCAN+rVV10", "program": "dft", "energy_above_hull_meV_per_atom": 34, "magnetic_order": "ferromagnetic", "kind_of_order_is_decided_in_this_method": false}, "notes_on_the_results": {"notes": ["By Löwdin's projections, Cl1's p orbital along the axis of Vzz holds 1.63 electrons, and the two across it 1.82 each on average; Cl2's p orbital along the axis of Vzz holds 1.39 electrons, and the two across it 1.97 each on average; Cl3's p orbital along the axis of Vzz holds 1.63 electrons, and the two across it 1.88 each on average. These counts move charge from anions to cations, so they compare only between sites with like neighbours, and to about 0.03 electron. In our tests such counts followed large changes of a gradient, but not always those of about 10%.", "At Na, Tc and H, a coarser mesh of k-points may change the gradient by up to a quarter, or by 0.04 × 10²¹ V/m² where it is small.", "The remaining notes are on the crystal's structure and ground state.", "The crystal's relaxation began in space group P-1 with 12 atoms in the primitive cell, and ended within 0.03 Å of the higher symmetry of space group C2/m.", "The magnetic order is undecided, since the lowest states are too close to rank with confidence."]}, "run_times": {"this_property": ["r²SCAN+rVV10 single point with electric field gradients, 2 runs (12 atoms, spin-polarised): 71 s (320 k-points) and 3.9 min (770 k-points) on 16 vCPUs (Intel Xeon).", "r²SCAN+rVV10 single point (12 atoms, 384 k-points, spin-polarised): 1.7 min on 16 vCPUs (Intel Xeon).", "Together these used 1.8 vCPU-hours."]}}